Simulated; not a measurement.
{"series": "the passivants of one O vacancy (at O264, a vacancy of O) in a stack of amorphous Al₂O₃ on β-Ga₂O₃(-201), by the passivant", "what_changes": "the passivant", "about": "These values are gathered from the members' own records, and the series may have further members that aren't given here. A pair of members is compared in the methods that have both. The methods disagree on it if two put it in opposite orders, each by more than any stated margin, and it's otherwise too close to tell if one is within that margin. Signs are counted likewise. A percentage is null where the mean size is within the margin. Agreement between methods doesn't show that they're right.", "quantities": [{"quantity": "the binding energy against the free atoms or radicals, in eV, with the Fermi level at mid-gap in β-Ga₂O₃", "methods_and_checks": ["Plane-wave PAW DFT, with waves that fade out about a cutoff of 510 eV and end at 561, the one k-point (¼, ¼, ¼) and 0.01 eV of Gaussian smearing. The meta-GGA r²SCAN and the screened hybrid HSE06 each relaxed all the atoms, at a fixed lattice. The learned potential PET-MAD proposed the forms. Each defect is in its lowest held charge, and a group such as OH is whole unless a note says otherwise. A layer's band edges are calculated apart, in the same functional on a k-mesh, and lined up by the potential at its inner atoms. They are the bulk material's, and lack a thin layer's confinement, though a monolayer's are those of the lone sheet. A crystal's have r²SCAN's shift from spin–orbit coupling, which nothing else has, and a glass's lie in the tails of its bands. Against 10 measured activation energies of H₂'s reaction with dangling bonds and of the H's loss, with zero-point terms, HSE06 was 0.35 eV off on average (16% of their size). That missed our marks, but beat predicting no change between like cases. The others' mean misses were: HISS 0.36 eV (17%), r²SCAN 0.39 eV (18%). At the Si and Ge of a channel, its barriers counted from H₂ in the gas were on average 0.33 eV too low (21%), and its energies to free an H atom 0.48 eV too high (18%). Some of the measured barriers count from H₂ dissolved in the oxide, which could move that first error by 0.1 eV (6%) either way. Those are all in Si, SiGe, SiC or SiO₂, and no other material's, passivant's or step's energy was checked. r²SCAN's anharmonic X–H stretches were on average 2.6% from 12 measured ones, some of them on free surfaces. That failed our check, as it did no better between like cases than predicting no change. Against 10 measured levels of dangling bonds at Si and SiC under SiO₂, HSE06 was 0.58 eV off on average (28% of the gap). That failed our check, as it did no better between like cases than predicting no change. On Si its +1/0 levels were on average 0.31 eV too low (28%), and its 0/−1 levels 0.13 eV too high (12%). On SiC those of a C adatom over a second-layer C, which may not be the measured centre, were 2.01 eV too high (62%). Against 46 measured levels of main-group defects in bulk crystals, placed in the middle of such stacks' channels, HSE06 gave a value for 43, and was 0.13 eV off on average (7% of the gap). That missed our marks, but beat predicting no change between like cases. Against 24 measured levels of transition metals placed likewise, HSE06 was 0.18 eV off on average (13% of the gap). That passed our check. Against 9 measured levels in insulators, which are less surely assigned, HSE06 gave a value for 7, and was 0.54 eV off on average (8% of the insulator's calculated gap), mostly too low. That missed our marks, but beat predicting no change between like cases. Against 36 measured valence offsets at insulators, HSE06 was 0.73 eV off on average (36% of their size), mostly too low. That missed our marks, but beat predicting no change between like cases. HSE06's isotropic hyperfine couplings were a median of 22% from 9 measured ones. That missed our marks, but beat predicting no change between like cases. For amorphous Al₂O₃ on β-Ga₂O₃(-201), the HSE06 barrier for holes from β-Ga₂O₃ into amorphous Al₂O₃, as a mean over its interfaces, is 0.77 eV (14% of the latter layer's calculated gap) under the median of 3 laboratories' measurements, which span 0.8 eV. On amorphous Al₂O₃ on β-Ga₂O₃(-201): The Al₂O₃ has partly ordered, following the crystal, with its O in five planes, so it is no true glass, though its band edges are taken as the glass's."], "members": [{"member": "2 H", "note": "At mid-gap HSE06 has the charge +2 when bare, and +4 with the passivant. In HSE06's charge +4 the passivant has left the vacancy's neighbours, and bonds only to O234 and O269. That charge's energies and levels are those of the open vacancy with the passivant beside it. With the passivant: In charge +1 the atoms ended in different forms in HSE06 and r²SCAN, so part of their difference is one of structure.", "HSE06": 6.36, "HISS": 6.58, "r²SCAN": 5.92}, {"member": "F", "note": "At mid-gap HSE06 has the charge +2 when bare, and +1 with the passivant.", "HSE06": 5.4, "HISS": 5.44, "r²SCAN": 6.08}, {"member": "H", "note": "At mid-gap HSE06 has the charge +2 when bare, and +3 with the passivant. In HSE06's charge +3 the passivant has left the vacancy's neighbours, and bonds only to O234. That charge's energies and levels are those of the open vacancy with the passivant beside it.", "HSE06": 3.79, "HISS": 3.93, "r²SCAN": 3.51}], "agreement": {"margin": 0.05, "all methods": {"on_each_member's_sign": {"agree": 3, "disagree": 0}, "on_each_pair's_order": {"agree": 2, "disagree": 1}}, "HISS against HSE06": {"on_each_member's_sign": {"agree": 3, "disagree": 0}, "on_each_pair's_order": {"agree": 3, "disagree": 0}, "mean_difference": 0.133, "mean_absolute_difference_as_percent_of_the_mean_size": 2.6, "mean_absolute_difference_in_changes_between_members_as_percent_of_their_mean_size": 7.0}, "r²SCAN against HSE06": {"on_each_member's_sign": {"agree": 3, "disagree": 0}, "on_each_pair's_order": {"agree": 2, "disagree": 1}, "mean_difference": -0.0133, "mean_absolute_difference_as_percent_of_the_mean_size": 9.0, "mean_absolute_difference_in_changes_between_members_as_percent_of_their_mean_size": 43.6}}}, {"quantity": "the energy that passivation takes up, in eV, with atoms exchanged with their elements and the Fermi level at mid-gap in β-Ga₂O₃"}]}